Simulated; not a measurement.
{"material": "amorphous SiO₂/largely crystalline HfO₂ with an oxide layer of 75% Lu and 25% Be", "family": "dipole layers between amorphous silica and largely crystalline hafnia", "design": {"dopant": "Lu", "codopant": "Be", "share": 25}, "added_cations_1e14_per_cm2": {"Be": 1.81, "Lu": 5.44}, "method": "Learned potentials made this structure. NEP89 quenched the two films, and PET-MAD relaxed them, and then, with every mass set to 25 u, melted the middle of the stack at 5000 K, held it at 3200 K for 4.5 ps, cooled it to 1400 K in 9 ps and then to 100 K, and relaxed it. r²SCAN at 500 eV (PAW, Γ point, dipole correction) then relaxed it for up to 12 steps, towards 0.12 eV/Å. Atoms tagged 0 stayed where the potentials put them, and those tagged 2 moved as one body. The undoped stacks' and crystalline oxides' values were calculated beforehand in the DFT code, with the same PAW files. A threshold shift is the vacuum step of a blank, which is the same stack with a layer of HfO₂, less this stack's.", "check_against_measurements": "This method missed its check: for six elements, differences between mean shifts were 0.32 V off, where 0.25 was allowed and predicting no change gives 0.44. That supports a large change's direction, and not its size. The other quantities are unchecked. No measured shift was compared for Be. No measured shift was compared for Lu.", "limits": "There is no silicon channel, gate metal or fixed charge, and the layer was put at the interface by hand. The potentials have no explicit long-range electrostatics. PET-MAD's energies favour large dipoles more than r²SCAN's do, so it probably exaggerates differences between layers. The slab's free faces can set its gap. The melt's height is fixed by an assumed volume for each oxide, which the added thickness mostly repeats.", "note": "This is one small glass. Its step scatters from glass to glass by 0.6 to 1.2 V, depending on the layer, so only the mean of many is a prediction. A state's shares are as the DFT code divides it among the atoms, and another division would give other shares.", "zero_of_the_shifts": "The blank only adds HfO₂ to HfO₂, which should shift nothing, yet its vacuum step lies 0.26 ± 0.05 V from that of the stack with no layer, for an unknown cause. So the zero of these shifts is unsure by about that much, and those from the blank were mostly more negative than the measured ones. This layer's mean shift is negative from the blank and positive from the stack with no layer, so the calculation doesn't show which way it moves a threshold.", "threshold_shift_of_all_cells_V": {"mean": -0.246, "standard_error": 0.077, "cells": 128, "mean_from_the_stack_with_no_layer": 0.019}, "r2SCAN": {"vacuum_step_hafnia_less_silica_eV": -1.77, "slab_gap_eV": 3.812, "highest_filled_state_shares": {"Si": 0.03, "O": 0.84, "Hf": 0.01, "Be": 0.0, "Lu": 0.13}, "lowest_empty_state_shares": {"Si": 0.0, "O": 0.39, "Hf": 0.61, "Be": 0.0, "Lu": 0.0}, "threshold_shift_V": -0.251, "largest_force_left_eV_per_angstrom": 0.079, "dopants": {"Be": {"effective_coordination_number": 2.9, "oxygen_bond_angstrom": 1.539, "share_of_its_oxygens_on_Si": 1.0, "share_of_its_oxygens_on_Hf": 0.0}, "Lu": {"effective_coordination_number": 5.25, "oxygen_bond_angstrom": 2.189, "share_of_its_oxygens_on_Si": 0.65, "share_of_its_oxygens_on_Hf": 0.5}}, "Si_O_Si_bridges": 38, "oxygens_on_one_Si": 20, "O_O_bonds": 0}, "structure_from_the_learned_potentials": {"cell_angstrom": [10.5, 10.5, 29.0], "elements": "Si O O Si O O Si O O O O O O O O O O O Si Si O Si O O O O Si Si O O Si O O Si Si O Si O Si Si O O O O Si Si O O O O O O O Si Si O O O Si Si Si O O Si O O O Si O O O Si O Hf Hf O Hf O O O Hf O O Hf O O O O O O Hf Hf Hf O O O O Hf O Hf Hf O O Hf Hf O O Hf O Hf Hf O Hf O Hf O Hf O O O O O Hf O O Hf O O O Hf O O O O O O O O O O O Hf O Hf O O Be O O Lu Lu O Lu O Lu O O O O Lu Be Lu O", "tags": "1101100101110010011011110110010001000101000001111001001000110110100010101112221221122122211212112222111212211222211211112211221211212112212211121111111111111111111", "positions_angstrom": [[5.451, 9.731, 11.15], [3.155, 6.716, 9.941], [6.627, 9.704, 5.553], [8.573, 10.469, 14.15], [1.916, 0.322, 12.466], [6.718, 4.893, 7.747], [4.509, 2.993, 8.46], [5.875, 2.943, 9.295], [7.6, 8.615, 7.845], [3.737, 2.415, 12.345], [2.039, 4.513, 12.496], [6.739, 9.945, 10.162], [5.556, 5.339, 5.41], [1.045, 4.351, 6.071], [4.183, 9.829, 10.07], [8.348, 3.036, 8.41], [1.243, 9.675, 5.684], [7.728, 4.564, 10.355], [2.089, 7.446, 10.958], [0.204, 8.68, 6.461], [5.709, 8.369, 12.001], [8.693, 8.787, 16.741], [5.095, 0.305, 12.305], [1.381, 8.782, 10.38], [4.457, 6.346, 7.53], [7.386, 9.516, 13.666], [0.78, 5.467, 12.573], [7.862, 9.688, 6.63], [9.864, 2.401, 6.374], [2.745, 7.619, 12.395], [4.021, 10.445, 8.57], [7.293, 3.114, 5.962], [2.915, 6.08, 5.437], [0.682, 2.226, 9.813], [3.371, 5.82, 8.592], [4.822, 3.277, 6.881], [7.117, 3.914, 8.991], [9.243, 9.272, 10.021], [1.555, 5.878, 6.326], [6.699, 8.064, 13.274], [3.652, 4.265, 9.01], [3.831, 10.454, 5.449], [1.917, 5.953, 7.908], [3.85, 1.557, 8.659], [6.113, 4.17, 6.408], [5.255, 1.884, 12.745], [7.44, 7.376, 10.0], [0.78, 1.408, 14.699], [8.964, 10.086, 15.724], [1.891, 1.73, 6.302], [5.171, 9.845, 7.588], [2.053, 2.401, 10.733], [8.015, 0.734, 7.119], [0.844, 2.901, 6.807], [0.914, 0.115, 13.649], [9.223, 9.119, 5.952], [2.683, 10.059, 7.734], [0.941, 3.118, 8.42], [0.268, 9.579, 9.521], [7.734, 8.833, 9.474], [2.395, 0.167, 6.248], [0.72, 6.258, 14.009], [9.881, 10.28, 13.198], [8.362, 2.306, 6.94], [0.623, 0.641, 9.426], [4.749, 7.971, 5.531], [0.517, 7.113, 6.069], [4.431, 6.442, 5.915], [0.706, 6.469, 11.227], [0.293, 8.938, 8.068], [9.95, 2.592, 10.719], [5.069, 9.499, 5.989], [2.716, 5.362, 18.889], [6.551, 2.169, 19.135], [3.659, 0.601, 18.099], [3.688, 9.134, 21.771], [4.805, 7.386, 22.059], [6.17, 0.383, 23.532], [2.592, 3.896, 16.399], [3.686, 5.64, 21.771], [4.803, 0.385, 22.057], [7.274, 8.77, 17.571], [7.351, 4.964, 16.035], [7.469, 9.128, 23.16], [3.688, 2.137, 21.769], [10.058, 7.324, 19.992], [8.938, 5.632, 21.771], [6.214, 2.129, 21.573], [8.613, 0.379, 23.582], [0.042, 3.83, 19.89], [8.585, 4.463, 17.614], [2.22, 9.133, 23.164], [0.809, 5.771, 19.397], [3.364, 3.887, 23.583], [9.774, 4.843, 12.502], [10.37, 5.371, 17.762], [8.613, 3.877, 23.581], [4.803, 3.888, 22.057], [8.618, 7.381, 23.588], [7.465, 2.128, 23.158], [3.621, 7.258, 18.208], [4.554, 9.183, 18.076], [7.629, 3.889, 19.419], [2.218, 2.135, 23.159], [0.908, 3.051, 15.873], [0.922, 3.886, 23.533], [8.94, 9.128, 21.77], [0.465, 9.071, 19.486], [2.845, 0.715, 16.384], [10.057, 7.38, 22.063], [10.053, 3.88, 22.058], [0.969, 9.124, 21.58], [7.468, 5.63, 23.16], [10.188, 0.417, 19.986], [6.187, 9.382, 19.36], [3.369, 7.388, 23.59], [0.805, 2.022, 19.434], [7.652, 6.164, 18.301], [5.046, 3.863, 19.833], [4.957, 0.442, 19.899], [6.216, 9.127, 21.576], [6.176, 7.381, 23.533], [3.757, 3.873, 18.0], [1.786, 10.418, 18.647], [6.172, 3.884, 23.531], [2.217, 5.636, 23.163], [2.699, 2.378, 18.949], [0.964, 2.129, 21.575], [7.627, 4.147, 13.699], [7.16, 2.924, 15.153], [6.216, 5.631, 21.575], [1.922, 7.706, 19.138], [0.966, 5.629, 21.577], [0.302, 2.002, 17.427], [9.706, 3.98, 15.647], [3.364, 0.387, 23.582], [8.937, 2.128, 21.767], [5.51, 2.184, 14.337], [0.926, 7.38, 23.538], [0.922, 0.385, 23.533], [7.423, 0.413, 19.236], [6.26, 5.501, 19.52], [5.258, 7.364, 19.833], [10.054, 0.38, 22.058], [7.6, 2.62, 17.208], [8.258, 1.556, 14.11], [2.708, 3.431, 11.738], [1.322, 9.392, 14.68], [3.198, 7.345, 16.347], [8.362, 3.058, 11.991], [6.496, 6.871, 16.455], [5.017, 2.18, 17.759], [2.358, 7.578, 14.426], [5.038, 5.652, 17.773], [0.898, 10.491, 16.542], [7.944, 7.045, 12.873], [10.05, 8.987, 17.648], [5.907, 7.469, 14.534], [6.43, 2.429, 11.848], [8.915, 5.69, 14.462], [2.682, 1.361, 11.753], [8.742, 6.302, 11.058], [8.601, 7.445, 15.845]]}, "structure_after_r2SCAN": {"cell_angstrom": [10.5, 10.5, 29.0], "elements": "Si O O Si O O Si O O O O O O O O O O O Si Si O Si O O O O Si Si O O Si O O Si Si O Si O Si Si O O O O Si Si O O O O O O O Si Si O O O Si Si Si O O Si O O O Si O O O Si O Hf Hf O Hf O O O Hf O O Hf O O O O O O Hf Hf Hf O O O O Hf O Hf Hf O O Hf Hf O O Hf O Hf Hf O Hf O Hf O Hf O O O O O Hf O O Hf O O O Hf O O O O O O O O O O O Hf O Hf O O Be O O Lu Lu O Lu O Lu O O O O Lu Be Lu O", "tags": "1101100101110010011011110110010001000101000001111001001000110110100010101112221221122122211212112222111212211222211211112211221211212112212211121111111111111111111", "positions_angstrom": [[5.439, 9.668, 11.129], [3.181, 6.726, 9.931], [6.627, 9.704, 5.553], [8.552, 10.4, 14.016], [1.926, 0.245, 12.415], [6.718, 4.893, 7.747], [4.509, 2.993, 8.46], [5.876, 2.947, 9.29], [7.6, 8.615, 7.845], [3.757, 2.333, 12.297], [2.032, 4.42, 12.479], [6.742, 9.896, 10.164], [5.556, 5.339, 5.41], [1.045, 4.351, 6.071], [4.174, 9.817, 10.06], [8.348, 3.036, 8.41], [1.243, 9.675, 5.684], [7.725, 4.55, 10.353], [2.106, 7.431, 10.943], [0.204, 8.68, 6.461], [5.685, 8.263, 11.903], [8.592, 8.727, 16.621], [5.074, 0.192, 12.325], [1.38, 8.758, 10.373], [4.457, 6.346, 7.53], [7.361, 9.451, 13.532], [0.792, 5.399, 12.538], [7.862, 9.688, 6.63], [9.864, 2.401, 6.374], [2.767, 7.616, 12.372], [4.021, 10.445, 8.57], [7.293, 3.114, 5.962], [2.915, 6.08, 5.437], [0.692, 2.204, 9.798], [3.371, 5.82, 8.592], [4.822, 3.277, 6.881], [7.117, 3.914, 8.991], [9.241, 9.156, 10.037], [1.555, 5.878, 6.326], [6.709, 7.983, 13.146], [3.652, 4.265, 9.01], [3.831, 10.454, 5.449], [1.917, 5.953, 7.908], [3.85, 1.557, 8.659], [6.113, 4.17, 6.408], [5.262, 1.78, 12.707], [7.413, 7.302, 9.951], [0.73, 1.337, 14.597], [8.905, 10.014, 15.601], [1.891, 1.73, 6.302], [5.171, 9.845, 7.588], [2.076, 2.33, 10.694], [8.015, 0.734, 7.119], [0.844, 2.901, 6.807], [0.895, 0.029, 13.57], [9.223, 9.119, 5.952], [2.683, 10.059, 7.734], [0.941, 3.118, 8.42], [0.25, 9.546, 9.531], [7.717, 8.773, 9.471], [2.395, 0.167, 6.248], [0.73, 6.184, 13.979], [9.873, 10.176, 13.089], [8.362, 2.306, 6.94], [0.553, 0.618, 9.431], [4.749, 7.971, 5.531], [0.517, 7.113, 6.069], [4.431, 6.442, 5.915], [0.761, 6.415, 11.202], [0.293, 8.938, 8.068], [9.989, 2.629, 10.712], [5.069, 9.499, 5.989], [2.656, 5.274, 18.809], [6.466, 2.082, 19.016], [3.574, 0.507, 18.002], [3.62, 9.033, 21.652], [4.737, 7.284, 21.941], [6.102, 0.282, 23.414], [2.494, 3.8, 16.318], [3.618, 5.538, 21.653], [4.735, 0.283, 21.939], [7.167, 8.709, 17.435], [7.273, 4.896, 15.947], [7.4, 9.027, 23.042], [3.62, 2.035, 21.651], [9.999, 7.221, 19.882], [8.87, 5.53, 21.653], [6.146, 2.027, 21.455], [8.545, 0.277, 23.464], [-0.048, 3.736, 19.77], [8.505, 4.391, 17.523], [2.152, 9.032, 23.046], [0.743, 5.676, 19.266], [3.296, 3.785, 23.465], [9.774, 4.819, 12.449], [10.328, 5.244, 17.625], [8.544, 3.776, 23.463], [4.734, 3.786, 21.939], [8.549, 7.279, 23.47], [7.397, 2.027, 23.04], [3.582, 7.145, 18.129], [4.461, 9.09, 18.006], [7.551, 3.801, 19.324], [2.149, 2.034, 23.041], [0.807, 2.995, 15.738], [0.853, 3.784, 23.415], [8.871, 9.027, 21.652], [0.379, 8.98, 19.362], [2.78, 0.566, 16.288], [9.989, 7.279, 21.944], [9.985, 3.779, 21.94], [0.9, 9.022, 21.462], [7.4, 5.528, 23.042], [10.102, 0.323, 19.876], [6.102, 9.295, 19.244], [3.301, 7.286, 23.472], [0.725, 1.924, 19.316], [7.586, 6.094, 18.214], [4.973, 3.75, 19.738], [4.882, 0.355, 19.796], [6.148, 9.025, 21.458], [6.108, 7.279, 23.415], [3.677, 3.768, 17.9], [1.691, 10.359, 18.565], [6.103, 3.782, 23.413], [2.149, 5.534, 23.045], [2.618, 2.292, 18.861], [0.896, 2.027, 21.457], [7.579, 4.114, 13.603], [7.175, 2.872, 15.057], [6.147, 5.529, 21.457], [1.793, 7.614, 18.864], [0.897, 5.528, 21.459], [0.244, 1.947, 17.304], [9.575, 3.864, 15.527], [3.295, 0.285, 23.464], [8.869, 2.026, 21.649], [5.521, 2.112, 14.291], [0.858, 7.278, 23.42], [0.854, 0.284, 23.415], [7.328, 0.326, 19.126], [6.193, 5.393, 19.408], [5.159, 7.258, 19.726], [9.985, 0.278, 21.94], [7.539, 2.547, 17.123], [8.255, 1.489, 13.99], [2.719, 3.345, 11.719], [1.273, 9.313, 14.622], [3.398, 7.201, 16.224], [8.337, 3.021, 11.931], [6.365, 6.785, 16.338], [4.926, 2.087, 17.65], [2.377, 7.52, 14.388], [4.983, 5.506, 17.686], [0.796, 10.432, 16.46], [7.984, 7.007, 12.76], [9.934, 8.933, 17.549], [5.924, 7.345, 14.385], [6.436, 2.273, 11.778], [8.866, 5.66, 14.365], [2.702, 1.282, 11.706], [8.827, 6.292, 10.945], [8.521, 7.371, 15.755]]}, "run_times": ["melt and quench of 2 cells with the learned potential PET-MAD, 64 runs (163 atoms): 2,660 to 5,688 s each on 4 vCPUs (AMD EPYC, Intel Xeon).", "r²SCAN relaxation, 128 runs (163 atoms): 134 to 571 s each on 16 vCPUs (AMD EPYC, Intel Xeon).", "HSE06 single point, 4 runs (163 atoms): 427 to 854 s each on 16 vCPUs (AMD EPYC, Intel Xeon)."]}